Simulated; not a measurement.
{"formula": "C18H16Cl4N2O2", "space_group": "P-1", "property": "Bader charges", "method": {"name": "r²SCAN+rVV10, with Bader's analysis of the density", "program": "our DFT code", "known_error": "In our tests on over 100 crystals, our DFT code's and VASP's mean charges of an element differed by 0.01 e in the median, and by about 0.3 e at most, in perchlorates, where our DFT code's match a calculation with all the electrons."}, "notes": ["Sites are numbered by element in the order of the structure's list, and are given only where an element's atoms differ by 0.05 e or more.", "A Bader charge is not an oxidation state: in a salt it's usually smaller, and in an alloy it also counts how the atoms share the space.", "Our own script averages the atoms' charges, and gives any maximum of the density on a bond between two like atoms of a non-metal or metalloid to those atoms."], "caution": "The crystal's structure or ground state is in some doubt; see the notes after the results.", "values": {"mean_charges_e": {"C": 0.17, "H": 0.12, "O": -1.2, "N": -0.85, "Cl": -0.23}, "charges_of_unlike_sites_e": {"C1": 0.02, "C2": 0.08, "C3": 0.7, "C4": -0.01, "C5": 0.07, "C6": 0.06, "C7": 0.65, "C8": 0.03, "C9": -0.02, "H1": 0.08, "H2": 0.04, "H3": 0.09, "H4": 0.63, "H5": 0.02, "H6": 0.03, "H7": 0.04, "H8": 0.03}, "mean_basin_volumes_Å3": {"C": 9.2, "H": 5.8, "O": 17.0, "N": 12.6, "Cl": 28.9}}, "structure": {"cell": {"a": 7.751, "b": 7.927, "c": 8.177, "alpha": 64.52, "beta": 81.97, "gamma": 73.97}, "sites": [["C", "2i", 0.0019, 0.4193, 0.2428], ["C", "2i", 0.042, 0.2371, 0.7263], ["C", "2i", 0.1145, 0.6982, 0.1861], ["C", "2i", 0.1369, 0.5206, 0.1716], ["C", "2i", 0.1501, 0.5105, 0.6743], ["C", "2i", 0.1737, 0.3386, 0.6568], ["C", "2i", 0.2995, 0.4399, 0.09], ["C", "2i", 0.3258, 0.2481, 0.0837], ["C", "2i", 0.414, 0.0839, 0.2563], ["H", "2i", 0.0171, 0.2841, 0.234], ["H", "2i", 0.198, 0.226, 0.0661], ["H", "2i", 0.292, 0.2851, 0.5893], ["H", "2i", 0.3364, 0.724, 0.07], ["H", "2i", 0.3308, 0.0822, 0.3763], ["H", "2i", 0.4088, 0.2465, 0.965], ["H", "2i", 0.4285, 0.9463, 0.2493], ["H", "2i", 0.4541, 0.9012, 0.7278], ["O", "2i", 0.2355, 0.8023, 0.1221], ["N", "2i", 0.4218, 0.5393, 0.0337], ["Cl", "2i", 0.0674, 0.028, 0.6982], ["Cl", "2i", 0.3148, 0.6386, 0.5892]], "relaxed_in": "r²SCAN+rVV10", "starting_structure": "a measured one from the Crystallography Open Database"}, "ground_state": {"method": "r²SCAN+rVV10", "program": "our DFT code", "energy_above_hull_meV_per_atom": 294, "magnetic_order": "none"}, "notes_on_the_results": {"notes": ["The remaining notes are on the crystal's structure and ground state.", "Its volume ends 6% smaller than in the measured structure from which it began. The calculation leaves out thermal and zero-point expansion.", "In our tests on crystals of molecules, so narrow a gap in r²SCAN+rVV10 was typically 25 to 40% narrower than HSE06's, which may itself be too narrow."]}, "run_times": {"this_property": ["Our DFT code, r²SCAN+rVV10 single point with Bader charges (42 atoms, 120 k-points): 34 s on 16 vCPUs (AMD EPYC)."]}}